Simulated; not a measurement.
{"property": "core-level binding energies and their shifts (XPS)", "surface": "GaN(0001), with OH on three in four of the top Ga atoms and H₂O on the rest", "species": "Hhfac (hexafluoroacetylacetone (enol)), after a reaction on the surface. It is split into C5HF6O2 (with no bond to the surface) and H (bonded to the surface's O). Within the adsorbate 1 O–H bond opened.", "structure_from": "r²SCAN+rVV10 in our DFT code relaxed it, after a search with a learned potential. That search was for the whole adsorbate and met this product on the way, so other products may lie lower, and the barrier to it wasn't calculated. In that functional it lies at -1.02 eV from the clean slab and the free adsorbate.", "series": ["Core levels of the products of the adsorption of Hhfac on hydroxylated (0001) faces of semiconductors, changing the compound"], "slab": "The slab was cut from the bulk crystal, with 4 bilayers, and H on three in four of the back's N atoms, which fills its bands. The lowest 2 bilayers and those H are held. The top's arrangement is the lowest in DFT of several that annealing with the learned potential PET-MAD-S proposed. Here its cell has 48 N, 48 Ga, 26 H, 14 O, 5 C and 6 F in all, on 1.05 nm², which makes 0.95 of the added species per nm². The slab is undoped, so the field of the crystal's spontaneous polarisation isn't screened by carriers. The clean face is metastable, as a rearranged form of a slab of 132 atoms lies about 0.3 eV lower in r²SCAN+rVV10.", "definition": "A binding energy is the energy that takes one electron out of that atom's core shell, with the other electrons relaxed and the nuclei held, as in the main line of an X-ray photoelectron spectrum (XPS). It counts from the clean face's vacuum level, with the substrate's own lines held where they are on the clean face, as spectra are aligned in practice. A measured spectrum counts from the sample's Fermi level, and so lies several eV lower, so it's the distances between the lines here, the substrate's included, that compare with one. A shift is this line less the other, so that a positive one is a higher binding energy. Its initial-state part is the change in the depth of the shell's Kohn–Sham level without a hole, and its final-state part is the rest, which is negative where the hole is better screened. Satellites, multiplets and vibrations are left out.", "method": "Plane-wave PAW DFT in VASP 6.6.1, in r²SCAN, HSE06 and PBEsol, all on that one structure, with a cutoff of 450 eV, real-space projectors, Gaussian smearing of 0.05 eV, a shifted 2×2 mesh, and the Coulomb kernel cut off across the vacuum. The PAW files are N_GW, Ga_d, H, O, C and F. Each energy is the difference of two self-consistent total energies, with and without the hole (ΔSCF). The hole is spherical and has no spin, and the rest of the core is frozen. The runs have no spin. The electron leaves the slab. Our own classical correction turns the thin slab, with a hole in every cell, into a thick solid with one hole. It treats the hole as a charge in a layered dielectric (after Komsa and Pasquarello, Phys. Rev. Lett. 110, 095505, 2013), whose permittivity is the slab's own answer to a field in r²SCAN. With a hole the bands' fillings are held, with few or no empty bands, so VASP's warnings of too few bands and of their order are expected. The energy is minimised until a step gains under 3 meV, or for at most 16 steps (twice, if those still gain over 30), in PBEsol from the ground state's orbitals, and then in each other functional from the last one's. That aims at the state which grows out of the ground state, though where the hole pulls an empty level down, electrons can drift into it. HSE06 took one point of that mesh, plus r²SCAN's change from there to the whole mesh. Charges are Bader's, from critic2, and count the hole's own. They're only a rough guide to a shift, since a hole makes its atom's basin swell, and the border between two atoms of one element moves easily. So a species' gain of Bader electrons overstates what the hole draws from the slab, most of all where its atom is bonded to the surface. A bond here is a distance within about 0.4 Å of the sum of two covalent radii.", "scale": "The calculation gives only differences, so each functional is made to match one measured line of each element, which no shift depends on: F 1s at 694.31 eV in HF gas (as given by Beach, 1985); O 1s at 539.9 eV in H2O gas (as given by Ozaki et al., 2016); C 1s at 290.84 eV in CH4 gas (as given by Wang and Chong, 2025); Ga 2p3/2 at 1116.4 eV from the Fermi level in gallium (as given by the X-Ray Data Booklet), with HSE06 made to match r²SCAN on GaMe3 gas instead; N 1s at 405.52 eV in NH3 gas (as given by Jana and Herbert, 2023). ", "known_errors": "Our lab check was on OH, water and small molecules on oxides, half of them on TiO₂. r²SCAN missed 14 measured shifts between two lines of one element in one sample by 0.30 eV on average, or 11% of their mean size (HSE06 by 0.31 eV and PBEsol by 0.29 eV), and by 1.1 at most, and had the right sign in 14 of the 14 of 0.2 eV or more. It missed 4 distances between lines of unlike elements by 0.34 eV on average, or 0.16% (HSE06 by 0.26 eV and PBEsol by 0.53 eV), and by 0.5 at most. That met our own marks. It had no case like this one, with such a species on this sort of substrate, so these values' errors may be larger. The scale of Ga is set in a metallic crystal, and carries over to other materials less well. On such scales r²SCAN's binding energies of gases were off from measurements by -0.1 to +0.1 eV for Sn, -1.2 to -0.3 eV for Ti, -1.1 to -0.3 eV for Cr, +0.3 to +0.4 eV for Fe and +0.2 to +0.9 eV for Co (at most 0.3%), and no other element was tested. A distance between such a line and another element's has that error too, and shifts between like compounds should be surer. On the molecules by which we chose the PAW files, r²SCAN's shifts differed on average from those of all-electron PySCF, whose whole core relaxes, by 0.03 eV for F (3%; 8 molecules; 0.01 eV in the final-state part alone), 0.03 eV for O (2%; 8 molecules; 0.05 eV in the final-state part alone), 0.05 eV for C (1%; 10 molecules; 0.03 eV in the final-state part alone), 0.04 eV for Ga (2%; 4 molecules; 0.29 eV in the final-state part alone) and 0.04 eV for N (1%; 8 molecules; 0.02 eV in the final-state part alone). In tests on a few insulators and semiconductors, a line moved by 0.03 eV on average and 0.16 at most with the holes twice as far apart, at the same coverage (21 holes, in PBEsol); by 0.03 eV on average and 0.10 at most with a thicker slab (9 holes, in PBEsol); by 0.01 eV on average and 0.08 at most with a finer k-mesh (15 holes, in PBEsol); by 0.03 eV on average and 0.13 at most with a cutoff of 600 eV and exact projectors (9 holes, in r²SCAN). Between our thin slabs of one compound, the distance of the substrate's own lines from each other varies by up to about 0.4 eV (0.7 in SrTiO₃). No shift of a surface species from a free molecule was checked against measurements, and such a one also has the error of the face's vacuum level. The lines are for this coverage, and include the field of the species in the other cells. In three PBEsol tests outside metals, a quarter of the coverage moved a line by 0.14 to 0.37 eV, or 14 to 27% of the species' change to the vacuum level. A line also depends on its structure: bonds 0.02 Å shorter moved one molecule's Hf 4f by 0.22 eV.", "substrate": {"about": "Its own lines are of a hole on one atom near the clean slab's middle, which is only 6 Å under its outermost atoms, moved by their initial-state shifts to the mean of that element's atoms there.", "doubt": "This polar slab has a field of its own, which tilted the inner levels by about 0.12 eV a bilayer in a PBEsol test of one ending. That lowers the top's lines against the substrate's own by roughly 0.2 eV, which isn't taken out, and can be most of a shift.", "binding_energy_eV": {"Ga 2p3/2": {"r²SCAN": 1122.23, "HSE06": 1122.35, "PBEsol": 1122.02}, "N 1s": {"r²SCAN": 402.21, "HSE06": 402.36, "PBEsol": 402.37}}, "standard_deviation_of_those_atoms'_levels_in_r²SCAN_eV": {"Ga": 0.08, "N": 0.02}, "electronic_permittivity_in_the_slab's_middle_in_r²SCAN": 5.4, "change_of_the_vacuum_level_from_the_clean_face's_in_r²SCAN_eV": 0.54}, "lines": [{"line": "F 1s", "atom": "F1", "which_is": "F in C5HF6O2 (which has no bond to the surface), bonded to C", "atoms_like_it_with_itself": 6, "bond_lengths_ang": {"C": [1.34]}, "height_over_the_clean_face's_outermost_heavy_atom_ang": 3.3, "binding_energy_eV": {"r²SCAN": 692.9, "HSE06": 692.96, "PBEsol": 692.84}, "shifts": [{"from": "free Hhfac's F bonded to C (the mean of 6 such atoms, at 694.49 eV in r²SCAN, which lie from 694.41 to 694.63)", "eV": {"r²SCAN": -1.58, "HSE06": -1.58, "PBEsol": -1.61}, "initial-state_part_in_r²SCAN_eV": -0.69, "final-state_part_in_r²SCAN_eV": -0.89}], "in_r²SCAN": {"bader_charge_without_and_with_the_hole_e": [-0.66, 0.07], "species'_gain_of_bader_electrons_with_the_hole": 0.06, "range_of_the_like_atoms'_initial-state_shifts_from_this_one_eV": [-0.05, 0.08], "correction_for_the_hole's_images_already_included_eV": 3.98}}, {"line": "O 1s", "atom": "O2", "which_is": "O in C5HF6O2 (which has no bond to the surface), bonded to C", "atoms_like_it_with_itself": 2, "bond_lengths_ang": {"C": [1.24]}, "hydrogen_bonds": ["accepted from O, 1.89 Å from the H", "accepted from O, 1.69 Å from the H"], "height_over_the_clean_face's_outermost_heavy_atom_ang": 1.7, "binding_energy_eV": {"r²SCAN": 536.45, "HSE06": 536.39, "PBEsol": 536.49}, "shifts": [{"from": "free Hhfac's O bonded to C", "eV": {"r²SCAN": -2.46, "HSE06": -2.52, "PBEsol": -2.45}, "initial-state_part_in_r²SCAN_eV": -1.19, "final-state_part_in_r²SCAN_eV": -1.27}], "in_r²SCAN": {"bader_charge_without_and_with_the_hole_e": [-1.18, -0.72], "species'_gain_of_bader_electrons_with_the_hole": 0.11, "range_of_the_like_atoms'_initial-state_shifts_from_this_one_eV": [0.0, 0.14], "correction_for_the_hole's_images_already_included_eV": 3.78}}, {"line": "C 1s", "atom": "C3", "which_is": "C in C5HF6O2 (which has no bond to the surface), bonded to O and 2 C", "atoms_like_it_with_itself": 2, "bond_lengths_ang": {"O": [1.24], "C": [1.41, 1.54]}, "height_over_the_clean_face's_outermost_heavy_atom_ang": 2.8, "doubt": "Its energy was slow to settle, probably as electrons drifted into a level that the hole pulls down. So every functional's value may include some or all of that transfer, and a measured line may be split, or lie higher. ", "binding_energy_eV": {"r²SCAN": 292.19, "HSE06": 292.44, "PBEsol": 292.08}, "shifts": [{"from": "free Hhfac's C bonded to O and 2 C (the mean of 2 such atoms, at 294.40 eV in r²SCAN, which lie from 294.33 to 294.47)", "eV": {"r²SCAN": -2.21, "HSE06": -2.17, "PBEsol": -2.24}, "initial-state_part_in_r²SCAN_eV": -1.05, "final-state_part_in_r²SCAN_eV": -1.16}], "in_r²SCAN": {"bader_charge_without_and_with_the_hole_e": [0.94, -0.21], "species'_gain_of_bader_electrons_with_the_hole": 0.13, "correction_for_the_hole's_images_already_included_eV": 3.84}}, {"line": "C 1s", "atom": "C4", "which_is": "C in C5HF6O2 (which has no bond to the surface), bonded to 3 F and C", "atoms_like_it_with_itself": 2, "bond_lengths_ang": {"F": [1.34, 1.34, 1.36], "C": [1.54]}, "height_over_the_clean_face's_outermost_heavy_atom_ang": 3.4, "binding_energy_eV": {"r²SCAN": 297.03, "HSE06": 297.32, "PBEsol": 296.8}, "shifts": [{"from": "free Hhfac's C bonded to 3 F and C (the mean of 2 such atoms, at 298.93 eV in r²SCAN, which lie from 298.76 to 299.11)", "eV": {"r²SCAN": -1.91, "HSE06": -1.88, "PBEsol": -1.92}, "initial-state_part_in_r²SCAN_eV": -0.88, "final-state_part_in_r²SCAN_eV": -1.03}], "in_r²SCAN": {"bader_charge_without_and_with_the_hole_e": [1.83, 0.89], "species'_gain_of_bader_electrons_with_the_hole": 0.07, "range_of_the_like_atoms'_initial-state_shifts_from_this_one_eV": [0.0, 0.1], "correction_for_the_hole's_images_already_included_eV": 3.96}}, {"line": "C 1s", "atom": "C5", "which_is": "C in C5HF6O2 (which has no bond to the surface), bonded to H and 2 C", "atoms_like_it_with_itself": 1, "bond_lengths_ang": {"H": [1.08], "C": [1.39, 1.41]}, "height_over_the_clean_face's_outermost_heavy_atom_ang": 3.4, "binding_energy_eV": {"r²SCAN": 289.45, "HSE06": 289.46, "PBEsol": 289.47}, "shifts": [{"from": "free Hhfac's C bonded to H and 2 C", "eV": {"r²SCAN": -2.34, "HSE06": -2.37, "PBEsol": -2.34}, "initial-state_part_in_r²SCAN_eV": -1.19, "final-state_part_in_r²SCAN_eV": -1.15}], "in_r²SCAN": {"bader_charge_without_and_with_the_hole_e": [0.04, -1.23], "species'_gain_of_bader_electrons_with_the_hole": 0.1, "correction_for_the_hole's_images_already_included_eV": 3.89}}, {"line": "O 1s", "atom": "O6", "which_is": "surface O bonded to 2 H and Ga", "atoms_like_it_with_itself": 1, "bond_lengths_ang": {"H": [1.03, 1.03], "Ga": [1.91]}, "hydrogen_bonds": ["donated to O, 1.54 Å from the H", "donated to O, 1.45 Å from the H"], "height_over_the_clean_face's_outermost_heavy_atom_ang": 0.0, "binding_energy_eV": {"r²SCAN": 537.56, "HSE06": 537.57, "PBEsol": 537.45}, "in_r²SCAN": {"bader_charge_without_and_with_the_hole_e": [-1.36, -0.83], "correction_for_the_hole's_images_already_included_eV": 3.37}}], "agreement_of_the_functionals": {"shifts_whose_sign_they_agree_on": 5, "shifts_whose_sign_they_disagree_on": 0, "their_mean_span": "0.05 eV, or 2% of the shifts' mean size"}, "clean_face's_top_atoms'_binding_energies_in_r²SCAN_eV": ["O bonded to 2 H and Ga, 0.0 Å deep: 538.25", "O bonded to H and Ga, 0.0 Å deep: 536.27"], "structure": {"about": "In Å, with z along the outward normal. The atoms with lines are numbered, and the rest of the species and the slab's nearest atoms follow.", "cell_ang": [[11.006, 0.0, 0.0], [-5.503, 9.531, 0.0], [0.0, 0.0, 26.0]], "atoms": ["F1 0.00 0.00 0.00", "O2 1.91 4.34 -1.60", "C3 2.42 3.92 -0.55", "C4 3.45 4.88 0.09", "C5 2.22 2.67 0.07", "O6 -0.08 0.27 -3.37", "C 1.55 1.66 -0.62", "O 1.15 1.73 -1.81", "C 1.31 0.31 0.07", "F 1.98 -0.66 -0.58", "F 1.68 0.28 1.35", "F 4.61 4.79 -0.60", "F 3.04 6.15 0.03", "F 3.73 4.59 1.37", "H 2.62 2.48 1.05", "H 0.00 -0.74 -3.21", "H 0.43 0.80 -2.65", "H 2.75 5.29 -2.72", "H 2.68 2.12 -2.78", "H 0.44 3.86 -2.69", "Ga 0.14 0.60 -5.24", "H 5.22 4.28 -2.92", "H -2.33 1.36 -2.97", "O 0.26 -2.25 -3.37", "H 2.59 -1.61 -2.87", "O 3.31 5.73 -3.39", "O 3.43 2.20 -3.39", "O -0.26 3.92 -3.37", "N -0.78 -0.98 -5.85", "H -0.39 -2.82 -2.92", "O 3.30 -1.20 -3.38", "N -0.75 2.21 -5.80", "O -2.96 -1.07 -3.38", "N 2.00 0.61 -5.77", "O 6.02 4.04 -3.41", "H -2.58 -1.91 -3.09", "O -2.91 2.02 -3.36", "Ga -2.62 -0.99 -5.20", "Ga 0.15 -2.56 -5.20"]}, "run_times": ["the ground state of a slab in VASP, in PBEsol and then r²SCAN, with its answer to a field (147 atoms): 1,203 s on 16 vCPUs (AMD EPYC).", "the ground state of a slab in VASP, in PBEsol and then r²SCAN and then HSE06 (147 atoms): 6,556 s on 16 vCPUs (AMD EPYC).", "a core hole of a slab in VASP, in PBEsol and then r²SCAN, 6 runs (147 atoms): 690 to 1,237 s each on 16 vCPUs (AMD EPYC, Intel Xeon).", "a core hole of a slab in VASP, in PBEsol and then r²SCAN and then HSE06, 6 runs (147 atoms): 2,065 to 3,760 s each on 16 vCPUs (AMD EPYC, Intel Xeon)."]}